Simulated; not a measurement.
{"formula": "Li2MgH4", "space_group": "Pbam", "property": "refractive index and optical absorption", "method": {"name": "r²SCAN by independent particles, moved to HSE06's gap, without excitons, local fields, phonons or spin–orbit coupling", "program": "dft", "known_error": "In our tests on 54 crystals with direct gaps over 1.2 eV, it missed the refractive index measured below the gap by 3% on average, while Abbe numbers were about a quarter too high, and absorption near the edge was often only half the measured."}, "notes": ["Coordinates of k are in the reciprocal axes of the conventional cell.", "The remaining notes are on the crystal's structure and ground state.", "The gap in r²SCAN is typically 20 to 30% too narrow, by our tests."], "structure": {"cell": {"a": 4.874, "b": 9.254, "c": 2.913}, "sites": [["Li", "4g", 0.0152, 0.29, 0], ["Mg", "2b", 0, 0, 0.5], ["H", "4g", 0.2044, 0.0875, 0], ["H", "4h", 0.2224, 0.8244, 0.5]], "relaxed_in": "r²SCAN", "starting_structure": "a calculated one from the Materials Project"}, "values": {"refractive_index_at_long_wavelengths": 1.81, "electronic_permittivity": 3.29, "refractive_index_at_589_nm": 1.86, "refractive_index_at_589_nm_by_polarisation": {"along a": 1.83, "along b": 1.88, "along c": 1.87}, "birefringence_at_long_wavelengths": 0.044, "birefringence_at_589_nm": 0.05, "abbe_number": 24, "onset_of_direct_absorption_at_1_per_μm_eV": 5.39, "onset_above_band_gap_eV": 0.83, "onset_of_direct_absorption_at_10_per_μm_eV": 5.76, "direct_absorption_at_589_nm_per_μm": 0, "efficiency_of_an_ideal_solar_cell_0.5_μm_thick_by_direct_absorption_percent": 0.0}, "ground_state": {"method": "r²SCAN", "program": "dft", "energy_above_hull_meV_per_atom": 20, "magnetic_order": "none"}, "notes_on_the_results": {"notes": ["Every transition is moved up by 0.50 eV, which makes the least direct gap 5.20 eV, as in HSE06. The band gap in HSE06 is 4.57 eV, and without phonons nothing is absorbed between the two.", "The transition across r²SCAN's least direct gap, at a point near k = (0, 0.22, 0), is weak: its Kane energy 2|p|²/m is 0.12 eV, as a mean over polarisations (0.36 along a, 0.00 along b and 0.00 along c). The first transition at that point whose mean Kane energy is 1 eV or more lies 0.86 eV higher.", "Some polarisation reaches 1 per μm at 5.25 eV, and at 5.58 eV all of them do, a spread of 0.33 eV. By axis, it is first reached at 5.25 eV along a, 5.45 eV along b and 5.58 eV along c.", "Up to 12 eV, the mean ε₂, smoothed by 0.1 eV, has peaks of 8.1 at 6.7 eV and 8.5 at 7.4 eV.", "The onsets share the error of HSE06's gap. In our tests on crystals other than halides to which it gave 4 to 6 eV, HSE06 missed 14 measured band gaps by 0.4 eV on average, nearly always too narrow, and 28 edges of absorption by as much, either way."]}, "run_times": {"this_property": ["HSE06 single point with band energies (14 atoms, 40 k-points, bands at 7 k-points): 10 s on 16 vCPUs (Intel Xeon).", "r²SCAN single point with independent-particle optics (14 atoms, 150 k-points, 54 bands, k·p interpolation between the k-points): 19 s on 4 vCPUs (AMD EPYC).", "r²SCAN single point with independent-particle optics (14 atoms, 150 k-points, 1 k-point for the optics, 23 empty bands): 4 s on 4 vCPUs (AMD EPYC).", "Together these used 4.2 vCPU-minutes."]}}